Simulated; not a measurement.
{"formula": "KFeAlH6", "space_group": "P312", "property": "band gap", "method": {"name": "HSE06, without phonons or spin–orbit coupling, but for the values that name the coupling", "program": "dft", "known_error": "In our tests on eight compounds of Cr, Fe, Co or Ni without moments, HSE06's gap was always wider than the measured one, by 0.5 to 2.3 eV, about as much as it lay above plain r²SCAN's."}, "notes": ["If this gap lies between the filled and the empty d levels of Fe, HSE06 may overstate it, since in pyrite it sets such levels over 1 eV farther apart than GW does (Zhang and Jiang, 2021, Front. Chem. 9, 747972).", "HSE06's band edges were sought on its k-mesh, at points where the ground state's bands lie at or near their edges, and where its own levels pointed to a narrower gap. So a place that symmetry doesn't fix is usually taken from those bands, and is only rough.", "Coordinates of k are in the reciprocal axes of the conventional cell."], "structure": {"cell": {"a": 4.295, "c": 5.839}, "sites": [["K", "1a", 0, 0, 0], ["Fe", "1d", "1/3", "2/3", 0.5], ["Al", "1f", "2/3", "1/3", 0.5], ["H", "6l", 0.0391, 0.3821, 0.3328]], "relaxed_in": "r²SCAN", "starting_structure": "a calculated one from the Alexandria database"}, "values": {"band_gap_eV": 3.54, "gap_type": "indirect, but nearly direct", "valence_top_at": "near k = (0.33, 0.33, 0.13)", "conduction_bottom_at": "near k = (0.33, 0.33, 0.42)", "least_direct_gap_eV": 3.56, "least_direct_gap_at": "near k = (0.33, 0.33, 0.42)", "band_gap_with_spin_orbit_eV": 3.49}, "ground_state": {"method": "r²SCAN", "program": "dft", "energy_above_hull_meV_per_atom": 0, "band_gap_eV": 1.77, "magnetic_order": "none"}, "notes_on_the_results": {"notes": ["The gap with spin–orbit coupling is HSE06's, less the 0.05 eV that the coupling takes from the gap in r²SCAN on this structure."]}, "run_times": {"this_property": ["HSE06 single point with band energies (9 atoms, 108 k-points, bands at 5 k-points): 15 s on 16 vCPUs (Intel Xeon 6975P-C).", "r²SCAN+SOC single point with band energies (9 atoms, 108 k-points, with a search for the band edges over many further k-points): 8 s on 16 vCPUs (AMD EPYC).", "Together these used 6.1 vCPU-minutes.", "Of these, the runs added for a study of the band edges with spin–orbit coupling (methods run: r²SCAN+SOC) used 2.1 vCPU-minutes.", "A calculation may also rest on runs that weren't added for it."]}}